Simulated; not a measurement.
{"formula": "RbHoS2", "space_group": "R-3m", "property": "electric field gradients and quadrupole couplings", "method": {"name": "r²SCAN+rVV10", "program": "our DFT code", "known_error": "In our tests on 74 crystals, 83 quadrupole couplings of various elements lay typically 10% from the measured ones, and within 25% four times in five, though small ones can be far off."}, "notes": ["The gradients are for atoms at rest. Vzz is the tensor's principal value of largest size. A coupling is the size of eQVzz/h, for the isotope's tabulated quadrupole moment Q (Stone, IAEA, INDC(NDS)-0833, 2021).", "Any hyperfine field from the 4f moments of Ho is left out.", "The remaining notes are on the crystal's structure and ground state.", "Ho is calculated as trivalent, with its 4f electrons held in the core, so their moment and levels are left out. Its PAW file is pslibrary's, regenerated with an added f projector that was set by agreement with VASP.", "The gap in r²SCAN+rVV10 is usually too narrow, but the 4f levels that are left out, above all Pr's and Tb's, can really lie inside a wide gap, and make the real one narrower still."], "values": {"sites": {"Rb": {"Vzz_1e21_V_per_m2": -7.23, "asymmetry": 0.0, "Vzz_axis": "along c", "isotope": "87Rb", "quadrupole_coupling_size_MHz": 23.3, "highest_NQR_line_MHz": 11.7}, "Ho": {"Vzz_1e21_V_per_m2": null}, "S": {"Vzz_1e21_V_per_m2": -0.135, "asymmetry": 0.0, "isotope": "33S", "quadrupole_coupling_size_MHz": 0.227, "highest_NQR_line_MHz": 0.113}}}, "structure": {"cell": {"a": 4.016, "c": 22.819}, "sites": [["Rb", "3a", 0, 0, 0], ["Ho", "3b", 0, 0, 0.5], ["S", "6c", 0, 0, 0.231]], "relaxed_in": "r²SCAN+rVV10", "starting_structure": "a measured one from the Crystallography Open Database"}, "ground_state": {"method": "r²SCAN+rVV10", "program": "our DFT code", "energy_above_hull_meV_per_atom": 0, "magnetic_order_without_4f_moments": "none"}, "notes_on_the_results": {"notes": ["In 10²¹ V/m², Vzz comes out as +4.38 (asymmetry 0.00) at Ho. That isn't given as a value, since the 4f electrons are frozen as a round shell, which leaves out their own gradient."]}, "run_times": {"this_property": ["Our DFT code, r²SCAN+rVV10 single point with electric field gradients (4 atoms, 400 k-points): 6 s on 4 vCPUs (AMD EPYC)."]}}